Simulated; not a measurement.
{"formula": "CuAu4Si", "space_group": "P-1", "property": "orbital make-up of the electronic states", "method": {"name": "r²SCAN, with Löwdin's projections of the states", "program": "our DFT code", "known_error": "In our tests on 61 crystals, our DFT code and VASP agreed within 0.05 eV on a centre and 1 point on a share nine times in ten, but another choice of orbitals often changes a share by 10 to 60% of itself, and typically moves a centre by 0.1 eV, or by 0.3 for an early metal's d and 0.7 for a metal's p."}, "notes": ["Our DFT code projects the states on free atoms' orbitals, made orthogonal by Löwdin's method, and our own script averages over energy, so counts and shares are approximate.", "A shell's centre is the mean energy of the middle 80% of its filled states, over all its element's atoms, and its marks are the means around their 10% and 90% points. Its count includes its share of the bonds, so a formally empty shell has one too.", "Energies are from the Fermi level, and states are counted down to −12 eV, or −17 for Si 3p. A shell may have gaps between its marks, so its centre is a mean and needn't be a level. Weight in a distant band can pull a mark far out, and the centre too.", "Densities of states are of both spins, and are converged to about 5%, except beside narrow peaks and in dips. Those at the Fermi level are averaged over about 0.1 eV, so beside a steep edge they take in its tail.", "These states are calculated without spin–orbit coupling, which would split Au 5d."], "caution": "Some of these results are doubtful; see the notes after them.", "structure": {"cell": {"a": 4.612, "b": 4.917, "c": 9.54, "alpha": 107.23, "beta": 101.92, "gamma": 91.14}, "sites": [["Cu", "2i", 0.1671, 0.2697, 0.3448], ["Au", "2i", 0.1192, 0.7207, 0.185], ["Au", "2i", 0.2539, 0.8255, 0.5058], ["Au", "2i", 0.332, 0.4502, 0.6802], ["Au", "2i", 0.2786, 0.1746, 0.0538], ["Si", "2i", 0.347, 1.0289, 0.7856]], "relaxed_in": "r²SCAN", "starting_structure": "a calculated one from the Alexandria database"}, "values": {"filled_shells": {"Cu 3d": {"electrons_per_atom": 9.8, "centre_eV": -2.58, "lower_mark_eV": -4.3, "upper_mark_eV": -1.9}, "Au 5d": {"electrons_per_atom": 9.7, "centre_eV": -4.89, "lower_mark_eV": -6.8, "upper_mark_eV": -2.8}, "Si 3p": {"electrons_per_atom": 3.1, "centre_eV": -4.68, "lower_mark_eV": -7.8, "upper_mark_eV": -0.7}}, "states_at_the_fermi_level_per_eV_per_atom": 0.26, "mean_states_per_eV_per_atom_in_ranges_from_the_fermi_level": {"−1.5 to 0 eV": 0.34, "−0.3 to 0 eV": 0.28, "0 to 0.3 eV": 0.25, "0 to 1.5 eV": 0.26}, "shares_at_the_fermi_level_percent": {"Si 3p": 24, "Au 5d": 20, "Cu 3d": 6, "the rest": 50}, "states_at_the_fermi_level_per_eV_per_atom_of_its_element": {"Cu 3d": 0.094, "Au 5d": 0.08, "Si 3p": 0.38}}, "ground_state": {"method": "r²SCAN", "program": "our DFT code", "energy_above_hull_meV_per_atom": 36, "magnetic_order": "none"}, "notes_on_the_results": {"notes": ["Within 1.5 eV of the Fermi level the density of states, per eV and atom and averaged over about 0.1 eV, is highest (0.44) at the lower end of that range. Within 1.5 eV of the Fermi level it is lowest (0.22) at the upper end of that range.", "The rest of the states lies in shells that aren't named, such as most elements' outer s, or in no orbital, as between the atoms. At the Fermi level it is so large that the named shells are a poor description. Most metals' empty p shells aren't projected on, so their neighbours' counts and shares take in part of that weight.", "The remaining notes are on the crystal's structure and ground state.", "The crystal's relaxation moved far from the starting structure."]}, "run_times": {"this_property": ["Our DFT code, r²SCAN single point with density of states (12 atoms, 256 k-points, 1,680-point k-mesh for the density of states): 66 s on 16 vCPUs (AMD EPYC)."]}}